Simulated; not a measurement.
{"formula": "BaMg2F7", "space_group": "Cmmm", "property": "lattice thermal conductivity", "of": {"temperature_K": 300}, "method": {"name": "harmonic phonons by finite displacements in r²SCAN", "program": "Our DFT code for the forces and phonopy 4.13 for the interpolation, with our own scripts for the force constants and sums", "known_error": "In our tests of r²SCAN, 11 of 136 crystals with a measured structure had an imaginary mode, and in 7 crystals whose lowest mode was at 20i to 73i cm⁻¹, VASP's lay within 9 cm⁻¹ of it."}, "notes": ["Its magnetic state has less symmetry than its space group, as has any distortion that comes with it, which can split modes, and where it makes two kinds of one named point, the softer is listed.", "Wavevectors q are in the reciprocal axes of the conventional cell. After ≡ comes the shortest equivalent one.", "The remaining notes are on the crystal's structure and ground state.", "Where the moments lie on non-metals, the gap in r²SCAN can be far narrower than a hybrid functional's.", "r²SCAN can choose the wrong magnetic order, or give one to a crystal that really has none."], "caution": "Some of these results are doubtful; see the notes after them.", "values": {"conductivity_W_per_m_K": null}, "structure": {"cell": {"a": 6.335, "b": 10.525, "c": 3.897}, "sites": [["Ba", "2a", 0, 0, 0], ["Mg", "4j", 0, 0.2946, 0.5], ["F", "2c", 0.5, 0, 0.5], ["F", "4i", 0, 0.2791, 0], ["F", "8q", 0.2023, 0.1337, 0.5]], "relaxed_in": "r²SCAN", "starting_structure": "a calculated one from the Alexandria database"}, "ground_state": {"method": "r²SCAN", "program": "our DFT code", "energy_above_hull_meV_per_atom": 97, "magnetic_order": "antiferromagnetic"}, "notes_on_the_results": {"notes": ["No conductivity was calculated, since the Boltzmann equation needs every phonon to be real.", "There are imaginary modes at 4 of the 8 wavevectors that were calculated. The lowest calculated mode is 207i cm⁻¹ at the zone-boundary point q = (1, 0, 0) ≡ (0, 1, 0). It has 91% of its kinetic energy on F. F moves furthest. So the crystal would distort at 0 K, unless zero-point motion prevents it. Heat can make such a structure stable, which harmonic phonons can't show."]}, "run_times": {"this_property": ["Our DFT code, r²SCAN single point, 98 runs (spin-polarised): from 10 s (20 atoms, 192 k-points) to 2.2 min (40 atoms, 96 k-points) on 16 vCPUs, summing to 89 min.", "Our DFT code, PBEsol single point (20 atoms, 36 k-points, spin-polarised): 9 s on 4 vCPUs (Intel Xeon).", "Our DFT code, PBEsol single point (20 atoms, 150 k-points, spin-polarised): 7 s on 16 vCPUs (Intel Xeon).", "Our DFT code, PBEsol relaxation (20 atoms, 75 k-points, spin-polarised, 11 steps): 14 s on 16 vCPUs (Intel Xeon).", "Our DFT code, PBEsol single point with band energies, 3 runs (20 atoms, 150 k-points, spin-polarised): from 15 s (bands at 11 k-points) to 17 s (bands at 163 k-points) on 16 vCPUs, summing to 48 s.", "Our DFT code, PBEsol DFPT permittivity and Born charges with their ground state (20 atoms, 150 k-points, further k-points of its own for the field's response, spin-polarised): 60 s on 16 vCPUs (Intel Xeon).", "phonopy, phonon spectrum and thermal properties from given force constants (10 atoms): 4 s on 4 vCPUs (Intel Xeon).", "phonopy, phonon density of states from given force constants (10 atoms): 3 s on 4 vCPUs (Intel Xeon).", "Together these used 24 vCPU-hours."]}}